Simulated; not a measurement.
{"formula": "CeAg3I8", "space_group": "R-3m", "property": "orbital make-up of the electronic states", "method": {"name": "r²SCAN+rVV10, with Löwdin's projections of the states", "program": "our DFT code", "known_error": "In our tests on 61 crystals, our DFT code and VASP agreed within 0.05 eV on a centre and 1 point on a share nine times in ten, but another choice of orbitals often changes a share by 10 to 60% of itself, and typically moves a centre by 0.1 eV, or by 0.3 for an early metal's d and 0.7 for a metal's p."}, "notes": ["Our DFT code projects the states on free atoms' orbitals, made orthogonal by Löwdin's method, and our own script averages over energy, so counts and shares are approximate.", "A shell's centre is the mean energy of the middle 80% of its filled states, over all its element's atoms, and its marks are the means around their 10% and 90% points. Its count includes its share of the bonds, so a formally empty shell has one too.", "Energies are from the Fermi level, and states are counted down to −12 eV, or −17 for Ce 5d and I 5p. A shell may have gaps between its marks, so its centre is a mean and needn't be a level. Weight in a distant band can pull a mark far out, and the centre too.", "Densities of states are of both spins, and are converged to about 5%, except beside narrow peaks and in dips. Those at the Fermi level are averaged over about 0.1 eV, so beside a steep edge they take in its tail.", "The rest of the states lies in shells that aren't named, such as most elements' outer s, or in no orbital, as between the atoms. Most metals' empty p shells aren't projected on, so their neighbours' counts and shares take in part of that weight.", "The d shell of Ce is wide enough to take in part of the neighbours' states, so its weight in the filled states and at the Fermi level can be too high.", "These states are calculated without spin–orbit coupling, which would split Ce 4f and I 5p.", "The remaining notes are on the crystal's structure and ground state.", "r²SCAN leaves the 4f electron of trivalent Ce at the Fermi level, which can make an insulator a metal. A partly filled 4f shell has several states in r²SCAN, and a calculation can end in one that is up to 0.1 eV per atom above the lowest.", "Without a U, r²SCAN+rVV10 can turn an insulating oxide or halide with moments into a metal.", "r²SCAN+rVV10 can give a metal moments that are too large, or that the real one lacks, and can choose the wrong order."], "caution": "The crystal's structure or ground state is in some doubt; see the notes after the results.", "values": {"filled_shells": {"Ag 4d": {"electrons_per_atom": 9.8, "centre_eV": -3.22, "lower_mark_eV": -3.9, "upper_mark_eV": -1.6}, "Ce 5d": {"electrons_per_atom": 2.1, "centre_eV": null, "lower_mark_eV": null, "upper_mark_eV": -1.4}, "Ce 4f": {"electrons_per_atom": 1.1, "centre_eV": -1.1, "lower_mark_eV": -2.0, "upper_mark_eV": -0.3}, "I 5p": {"electrons_per_atom": 5.3, "centre_eV": -2.1, "lower_mark_eV": -3.8, "upper_mark_eV": -0.5}}, "states_at_the_fermi_level_per_eV_per_atom": 0.75, "mean_states_per_eV_per_atom_in_ranges_from_the_fermi_level": {"−1.5 to 0 eV": 1.0, "−0.3 to 0 eV": 1.02, "0 to 0.3 eV": 0.27, "0 to 1.5 eV": 0.83}, "shares_at_the_fermi_level_percent": {"I 5p": 72, "Ag 4d": 20, "Ce 4f": 5, "Ce 5d": 2, "the rest": 2}, "states_at_the_fermi_level_per_eV_per_atom_of_its_element": {"Ag 4d": 0.59, "Ce 5d": 0.16, "Ce 4f": 0.47, "I 5p": 0.81}}, "structure": {"cell": {"a": 8.453, "c": 20.677}, "sites": [["Ag", "9d", 0.5, 0, 0.5], ["Ce", "3b", 0, 0, 0.5], ["I", "6c", 0, 0, 0.2404], ["I", "18h", 0.1648, 0.8352, 0.5889]], "relaxed_in": "r²SCAN+rVV10", "starting_structure": "a calculated one from the Alexandria database"}, "ground_state": {"method": "r²SCAN+rVV10", "program": "our DFT code", "energy_above_hull_meV_per_atom": 39, "magnetic_order": "ferromagnetic", "kind_of_order_is_decided_in_this_method": false}, "notes_on_the_results": {"notes": ["Part of Ce 5d lies far down, among the s bands, which pull its lower mark down to −11.3 eV, and can pull its centre too, which comes out at −3.45 eV, so neither is given as a value.", "Within 1.5 eV of the Fermi level the density of states, per eV and atom and averaged over about 0.1 eV, is highest (3.47) at +0.55 eV. It stays above half of that from +0.38 to +0.72 eV. Within 1.5 eV of the Fermi level it is lowest (0.000) at the upper end of that range.", "The remaining notes are on the crystal's structure and ground state.", "The crystal's relaxation began in space group C2/m with 12 atoms in the primitive cell, and ended within 0.03 Å of the higher symmetry of space group R-3m.", "The magnetic order is undecided, since a rougher run with opposed spins, which are slight within the atomic spheres, ended near or below parallel spins and wasn't followed up.", "Spin–orbit coupling takes the ground state's density of states at the Fermi level from 0.75 to 0.94 per eV per atom. So large a change may come from a sharp peak, and is then unreliable.", "Spin–orbit coupling takes the ground state's largest spin moment from 0.15 to 0.04 μB."]}, "run_times": {"this_property": ["Our DFT code, r²SCAN+rVV10 single point with density of states (12 atoms, 5×5×5 k-mesh, 10×10×10 k-mesh for the density of states, spin-polarised): 23 min on 16 vCPUs (Intel Xeon)."]}}